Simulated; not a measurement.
{"formula": "K2Mo2O7", "space_group": "P-1", "property": "the electronic and static permittivities, Born charges and optical vibrations at Γ", "method": {"name": "the dielectric response, starting from the crystal as relaxed in PBE0", "program": "our DFT code", "run_in": "PBE0", "as_run": ["Our DFT code calculated the response to a field and the vibrations at Γ by perturbation theory in PBE0, for the relaxed crystal. The force constants come from a coarser k-mesh than usual, and are corrected by the change that r²SCAN shows between the two."], "by_quantity": ["birefringence: PBE0, of the electrons alone, at long wavelengths; in size", "refractive index: PBE0, of the electrons alone, at long wavelengths"], "in_general": "Perturbation theory gives the electronic permittivity and, except in most magnets, the Born charges. Where it can't take the ground state's functional, another stands in. Harmonic vibrations give the ions' part. Against measurements, r²SCAN's electronic permittivity was typically 5% off (HSE06's 2%), at worst 31% high or 66% low, and the top frequency 3%. Across 120 crystals, r²SCAN's static permittivity was typically 4% off below 20, and 21% above. Our DFT code gives the electrons' response and force constants. A repeat uses VASP. Our own scripts take slopes where runs give only forces or Berry phases, impose symmetry and sum rules, find the modes, and apply Gonze and Lee's formulas."}, "notes": ["Our DFT code calculated the response to a field and the vibrations at Γ by perturbation theory in PBE0, for the relaxed crystal. The force constants come from a coarser k-mesh than usual, and are corrected by the change that r²SCAN shows between the two."], "values": {"electronic_permittivity": 2.9, "static_permittivity": 11.2, "refractive_index": 1.702, "birefringence": 0.182, "lowest_optical_vibration_at_Γ_in_cm⁻¹": 44, "highest_vibration_at_Γ_without_the_longitudinal_shift_in_cm⁻¹": 983, "highest_vibration_at_Γ_with_the_longitudinal_shift_in_cm⁻¹": 992}, "structure": {"cell": {"a": 7.031, "b": 7.301, "c": 7.65, "alpha": 81.43, "beta": 69.25, "gamma": 86.09}, "sites": [["K", "2i", 0.1953, 0.338, 0.3383], ["K", "2i", 0.2545, 0.8791, 0.0635], ["Mo", "2i", 0.2628, 0.4081, 0.7975], ["Mo", "2i", 0.3292, 0.8504, 0.5542], ["O", "2i", -0.0045, 0.5955, 0.1598], ["O", "2i", 0.1295, 0.9552, 0.7113], ["O", "2i", 0.2117, 0.7148, 0.4571], ["O", "2i", 0.3281, 0.2719, 0.9743], ["O", "2i", 0.3529, 0.6443, 0.7631], ["O", "2i", 0.3852, 0.3121, 0.5894], ["O", "2i", 0.4383, 0.0339, 0.3636]], "relaxed_in": "PBE0", "starting_structure": "a measured one from the Crystallography Open Database"}, "notes_on_the_results": {"notes": ["Electronic permittivity ε∞, with the ions held: principal values of 2.58, 2.92 and 3.19, with a mean of 2.90. Well below the gap and above the vibrations, the mean gives a refractive index of 1.702, and the birefringence is 0.182.", "Born charges in e, as means over directions, with their range over an element's sites: K +1.29 to +1.35, Mo +4.14 to +5.00, O −2.08 to −1.45.", "Static permittivity, with the ions free and the cell held: principal values of 7.00, 9.82 and 16.7, with a mean of 11.2. Of the 8.27 that the ions add to the mean, 1.65 comes from the vibration at 71 cm⁻¹ (kinetic energy 72% K and 18% O), 1.49 from that at 65 cm⁻¹ (59% K, 28% O and 13% Mo) and 1.16 from that at 84 cm⁻¹ (80% K and 11% Mo). The polar vibrations' mean frequency, weighted by what each adds and taken over inverse squares, is 91 cm⁻¹.", "Optical vibrations at Γ, without the longitudinal shift, run from 44 to 983 cm⁻¹, and number 63. The lowest one's kinetic energy is 47% K, 32% O and 21% Mo, and the highest one's 91% O. With the field that a long polar wave brings, the highest frequency in any direction is 992 cm⁻¹."]}, "run_times": {"this_calculation": ["Our DFT code, PBE0 DFPT Γ-point phonons with their ground state (22 atoms, 12 k-points): 75 min on 16 vCPUs (Intel Xeon).", "Our DFT code, r²SCAN DFPT Γ-point phonons with their ground state, 2 runs (22 atoms): 23 s (12 k-points) and 48 s (36 k-points) on 16 vCPUs (AMD EPYC).", "Our DFT code, PBE0 single point (22 atoms, 8 k-points): 20 s on 16 vCPUs (Intel Xeon).", "Our DFT code, PBE0 DFPT permittivity and Born charges with their ground state (22 atoms, 8 k-points): 6.8 min on 16 vCPUs (Intel Xeon).", "Together these used 22 vCPU-hours."]}}